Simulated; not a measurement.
{"formula": "MgF2", "space_group": "P4_2/mnm", "property": "a first look at the mean thermal expansion and, from orthorhombic up, each axis's", "method": {"name": "quasi-harmonic phonons in a learned potential, starting from the crystal as relaxed in r²SCAN", "program": "the learned potential PET-OMat", "settings": {"potential": "PET-OMat"}, "in_general": "The potential, not DFT, relaxes the crystal, whose phonons are calculated with it pulled and pushed. Grüneisen's relation gives the expansion, at the volume of 0 K. A potential's phonons can change erratically with strain. Which axis expands most is often wrong. The potential gives the forces and stresses. Our own scripts relax the crystal and take its compliance and force constants by finite differences, phonopy interpolates those, and the scripts sum over the modes."}, "caution": "Some of these results are doubtful; see the notes after them.", "structure": {"cell": {"a": 4.622, "c": 3.047}, "sites": [["Mg", "2a", 0, 0, 0], ["F", "4f", 0.3029, 0.3029, 0]], "relaxed_in": "r²SCAN", "starting_structure": "a measured one from the Crystallography Open Database"}, "values": {"mean_linear_thermal_expansion_at_300_K_by_a_learned_potential_in_10⁻⁶/K": null, "mean_linear_thermal_expansion_from_300_to_1000_K_by_a_learned_potential_in_10⁻⁶/K": null, "mean_Grüneisen_parameter_at_300_K_by_a_learned_potential": null, "thermal_pressure_coefficient_at_300_K_by_a_learned_potential_in_MPa/K": null, "Reuss_bulk_modulus_at_300_K_by_a_learned_potential_in_GPa": null, "heat_capacity_at_constant_pressure_at_300_K_by_a_learned_potential_in_J/(K·mol_of_atoms)": null, "thermal_expansion_along_a_at_300_K_by_a_learned_potential_in_10⁻⁶/K": null, "thermal_expansion_along_b_at_300_K_by_a_learned_potential_in_10⁻⁶/K": null, "thermal_expansion_along_c_at_300_K_by_a_learned_potential_in_10⁻⁶/K": null}, "notes_on_the_results": {"notes": ["Thermal expansion, quasi-harmonic to first order, in the learned potential PET-OMat, which learned PBE: not settled, since on a structure that the potential relaxed and DFT didn't, the crystal's phonons, averaged over its pulls and pushes, have an imaginary mode of 27i cm⁻¹ at q = (0.04, 0.04, 0.03), which has 99% of its kinetic energy on F. It may be unstable, or turn so under a slight strain, but a potential can also invent such a mode. Here q is in the reciprocal axes of the conventional cell."]}, "run_times": {"this_calculation": ["The learned potential PET-OMat, relaxation (6 atoms): 11 s on 4 vCPUs (AMD EPYC).", "The learned potential PET-OMat, relaxation, and quasi-harmonic phonons in supercells (6-atom unit cell): 89 s on 4 vCPUs (AMD EPYC).", "Together these used 6.7 vCPU-minutes."]}}